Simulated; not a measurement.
{"formula": "Rb2HgPuO6", "space_group": "C2/m", "property": "relaxed structure and formation energy", "method": {"name": "r²SCAN", "program": "dft", "known_error": "On compounds of Pa to Cm in our tests, with or without rVV10, it missed over 50 measured formation enthalpies by 0.07 to 0.08 eV per atom and 147 volumes by 2.2% on average."}, "notes": ["A learned potential took the relaxation's first steps, and DFT finished it. No distortion of lower symmetry was looked for, except any that an order of spins or orbitals brings, so the crystal may be unstable against one.", "The values with spin–orbit coupling rest on a further run, with no atom moved and the spins started along c. All the others leave it out. With Pa to Cm we haven't tested the coupling's effect on the formation energy against measurement, and it can differ much between functionals and between programs.", "The hull is built from a list of measured and predicted phases of these elements, in the same method. Most of those were relaxed by a learned potential and then loosely by DFT, which in a few left the potential's cell as it was.", "In our tests the cohesive energies of Th to Cm missed by up to 1 eV per atom.", "The density takes Pu's mass number as 244.", "The states at the Fermi level are averaged over about 0.1 eV.", "A label such as O1 counts that element's sites, in the structure's order.", "Our list of phases has no other structure of this formula, so none was compared.", "A partly filled 5f shell has several states in r²SCAN, and a calculation can end in one that is up to 0.1 eV per atom above the lowest, with another gap and another ranking of the magnetic orders.", "The moments on plutonium are the spins alone, without the orbital moment, which opposes the spin and is usually as large or larger. The real moments on plutonium, and their order, may be quite different, or they may vanish.", "Plutonium has no stable isotope, so this crystal is radioactive.", "r²SCAN can give a metal moments that are too large, or that the real one lacks, and can choose the wrong order."], "caution": "Some of these results are doubtful; see the notes after them.", "values": {"formation_energy_eV_per_atom": -1.745, "energy_above_hull_meV_per_atom": 60, "cohesive_energy_eV_per_atom": 3.97, "band_gap_eV": 0.0, "states_at_fermi_level_per_eV_per_atom": 0.6, "unenhanced_sommerfeld_coefficient_mJ_per_K2_per_mol_of_atoms": 1.42, "density_g_per_cm3": 6.84, "volume_Å3_per_atom": 17.28, "magnetic_order": "ferromagnetic", "kind_of_order_is_decided_in_this_method": true, "net_moment_μB_per_formula_unit": 2.0, "formation_energy_with_spin_orbit_eV_per_atom": -1.818, "band_gap_with_spin_orbit_eV": 0.0, "states_at_fermi_level_with_spin_orbit_per_eV_per_atom": 0.41, "dimensions_of_bonding": 3, "is_polar": false, "nearest_neighbours_Å": {"Pu–O": 1.87, "Hg–O": 1.98, "Rb–O": 3.05}, "neighbours": {"Rb": "12 O at 3.05 to 3.38 Å [distorted RbO₁₂ cuboctahedron]", "Hg": "6 O (2 at 1.98, 2 at 2.69 and 2 at 2.70 Å, the nearest two 180° apart)", "Pu": "6 O (2 at 1.87, 2 at 1.88 and 2 at 2.18 Å) [PuO₆ octahedron, uneven bonds]", "O1": "1 Pu at 1.88 Å, 1 Hg at 2.69 Å and 4 Rb (2 at 3.11 and 2 at 3.12 Å)", "O2": "1 Hg at 1.98 Å, 1 Pu at 2.18 Å and 4 Rb (2 at 3.08 and 2 at 3.38 Å)", "O3": "1 Pu at 1.87 Å, 1 Hg at 2.70 Å and 4 Rb (2 at 3.05 and 2 at 3.18 Å)"}, "shortest_distances_of_other_pairs_Å": {"Rb–Hg": 3.8, "Rb–Pu": 3.82}, "lowest_mixture_of_other_formulas": [{"formula": "Rb2PuO4", "space_group": "I4/mmm", "share_of_atoms": 0.7, "formation_energy_eV_per_atom": -2.46, "structure_is_from": "the Materials Project"}, {"formula": "HgO", "space_group": "Pnma", "share_of_atoms": 0.2, "formation_energy_eV_per_atom": -0.403, "structure_is_from": "the Materials Project"}, {"formula": "O2", "space_group": "C2/m", "share_of_atoms": 0.1, "formation_energy_eV_per_atom": -0.028, "structure_is_from": "the Materials Project"}], "energy_above_that_mixture_meV_per_atom": 60}, "structure": {"cell": {"a": 8.299, "b": 9.127, "c": 6.147, "beta": 132.07}, "sites": [["Rb", "4g", 0, 0.2457, 0], ["Hg", "2c", 0, 0, 0.5], ["Pu", "2d", 0, 0.5, 0.5], ["O", "4h", 0, 0.2943, 0.5], ["O", "4i", 0.2193, 0, 0.4624], ["O", "4i", 0.3124, 0, 0.0902]], "relaxed_in": "r²SCAN", "before_relaxation": {"source": "a calculated one from the Alexandria database", "space_group": "C2/m", "cell": {"a": 8.065, "b": 9.68, "c": 6.27, "beta": 129.09}, "sites": [["Rb", "4g", 0, 0.237, 0], ["Hg", "2c", 0, 0, 0.5], ["Pu", "2d", 0, 0.5, 0.5], ["O", "4h", 0, 0.3035, 0.5], ["O", "4i", 0.1782, 0, 0.3768], ["O", "4i", 0.3643, 0, 0.1211]]}}, "notes_on_the_results": {"notes": ["Through its 6 O, Hg shares corners with 6 Pu. Through its 6 O, Pu shares corners with 6 Hg. That count leaves out Rb.", "The formation energy is relative to bcc Rb, solid Hg, distorted δ-Pu (not its usual form, antiferromagnetic in r²SCAN, unlike the real metal) and O₂ molecules.", "r²SCAN puts the filled 5f levels of plutonium too high and the empty ones too low, which can close a gap, and then makes its magnetic order unreliable. Such salts are usually insulators, so the real crystal may well have a gap.", "Spin–orbit coupling's change in the states at the Fermi level is so large that it may come from a sharp peak in the density of states, and is then unreliable."]}, "run_times": {"relaxation_and_ground_state": ["The learned potential PET-OMat, first guess at the structure, which DFT may not use (10 atoms): 10 s on 4 vCPUs (AMD EPYC).", "r²SCAN single point, 2 runs (10 atoms): 10 s (168 k-points, light settings) and 32 s (60 k-points, spin-polarised) on 4 vCPUs.", "r²SCAN single point, 20 runs (spin-polarised): from 13 s (10 atoms, 192 k-points, light settings) to 3.4 min (20 atoms, 90 k-points, light settings) on 16 vCPUs, summing to 24 min.", "r²SCAN single point (40 atoms, 48 k-points, spin-polarised, light settings): 2.9 min on 32 vCPUs (AMD EPYC).", "r²SCAN relaxation, 4 runs (spin-polarised): from 2.7 min (10 atoms, 192 k-points, 13 steps) to 12 min (20 atoms, 108 k-points, 15 steps) on 16 vCPUs, summing to 25 min.", "r²SCAN relaxation, unconverged (40 atoms, 72 k-points, spin-polarised, 30 steps): 64 min on 16 vCPUs (Intel Xeon).", "r²SCAN single point with band energies, 3 runs (10 atoms, 8×8×8 k-mesh, spin-polarised): from 45 s (bands at 61 k-points) to 65 s (bands at 400 k-points) on 16 vCPUs (Intel Xeon), summing to 2.9 min.", "r²SCAN single point with density of states (10 atoms, 5×5×5 k-mesh, 10×10×10 k-mesh for the density of states, spin-polarised): 34 s on 16 vCPUs (Intel Xeon).", "r²SCAN+SOC single point with density of states (10 atoms, 5×5×5 k-mesh, 10×10×10 k-mesh for the density of states): 3.3 min on 16 vCPUs (Intel Xeon).", "Together these used 34 vCPU-hours."]}}